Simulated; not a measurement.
{"formula": "C6H8KN5O2", "space_group": "C2/c", "property": "band gap under pressure", "method": {"name": "r²SCAN+rVV10, from cells of slightly less and more volume with the shape and atoms relaxed, at 0 K", "program": "dft", "known_error": "In our tests of r²SCAN on nine mostly stiff crystals without moments, the gap's dE/d ln V was on average 1.0 eV from the measured one and its dE/dP 7 meV per GPa, though a soft crystal's error per GPa can be many times that."}, "notes": ["Its molecules, chains or layers are only weakly bound to one another, so the modulus, and any slope per GPa, is rough.", "The remaining notes are on the crystal's structure and ground state.", "The gap in r²SCAN+rVV10 is typically 20 to 30% too narrow, by our tests."], "caution": "Some of these results are doubtful; see the notes after them.", "values": {"gap_slope_with_pressure_meV_per_GPa": -33.0, "gap_slope_with_log_volume_eV": 0.47, "least_direct_gap_slope_with_log_volume_eV": 0.4, "hydrostatic_bulk_modulus_GPa": 14.1}, "structure": {"cell": {"a": 12.009, "b": 12.257, "c": 7.041, "beta": 116.21}, "sites": [["K", "4a", 0, 0, 0], ["C", "4e", 0, 0.413, 0.25], ["C", "4e", 0, 0.5316, 0.25], ["C", "8f", 0.101, 0.2415, 0.2762], ["C", "8f", 0.1059, 0.3544, 0.2785], ["O", "8f", 0.1576, 0.0925, 0.8668], ["N", "4e", 0, 0.1845, 0.25], ["N", "8f", 0.0605, 0.3041, 0.7835], ["N", "8f", 0.1015, 0.4062, 0.8061], ["H", "8f", 0.1361, 0.1705, 0.8458], ["H", "8f", 0.1819, 0.1943, 0.2952], ["H", "8f", 0.1898, 0.3958, 0.2974], ["H", "8f", 0.2411, 0.0889, 0.9857]], "relaxed_in": "r²SCAN+rVV10", "starting_structure": "a measured one from the Crystallography Open Database"}, "ground_state": {"method": "r²SCAN+rVV10", "program": "dft", "energy_above_hull_meV_per_atom": 199, "band_gap_eV": 3.97, "magnetic_order": "none"}, "notes_on_the_results": {"notes": ["With 2% less and more volume (steps of 0.02 in ln V), and the shape and atoms relaxed, the pressure changes by +0.30 and −0.26 GPa, which is a bulk modulus of 14.1 GPa. Each 1% of volume changes a by 0.50%, b by 0.08% and c by 0.65%, and the angles too.", "The r²SCAN+rVV10 gap changes by −9 meV when squeezed and by +9 meV when stretched, so dE/d ln V is 0.47 eV and dE/dP is −33.0 meV per GPa.", "The least direct gap changes by −8 meV when squeezed and by +8 meV when stretched, so its dE/d ln V is 0.40 eV and its dE/dP is −28.5 meV per GPa.", "A slope of under 1 eV in the volume is within the method's error, so even its sign is unsure.", "The remaining notes are on the crystal's structure and ground state.", "Its volume ends 6% smaller than in the measured structure from which it began. The calculation leaves out thermal and zero-point expansion."]}, "run_times": {"this_property": ["r²SCAN+rVV10 relaxation in a fixed cell, 9 runs (44 atoms, 90 k-points): from 14 s (3 steps) to 46 s (9 steps) on 16 vCPUs (AMD EPYC), summing to 4.3 min.", "r²SCAN+rVV10 single point with band energies, 3 runs (44 atoms, 24 k-points, bands at 51 k-points): 12 to 14 s each on 16 vCPUs (AMD EPYC), summing to 40 s.", "Together these used 79 vCPU-minutes."]}}